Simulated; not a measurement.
{"series": "B in place of the X (X is the site's own atom), at the dangling bond that H168 leaves in a stack of Si₃N₄ on the polar faces of Al₀.₂₅Ga₀.₇₅N, and in stacks of the same bonding, by the channel's share of Al", "what_changes": "the channel's share of Al", "about": "These values are gathered from the members' own records, and the series may have further members that aren't given here. A pair of members is compared in the methods that have both. The methods disagree on it if two put it in opposite orders, each by more than any stated margin, and it's otherwise too close to tell if one is within that margin. Signs are counted likewise. A percentage is null where the mean size is within the margin. Agreement between methods doesn't show that they're right.", "quantities": [{"quantity": "the energy that passivation takes up, in eV, with atoms exchanged with their elements and the Fermi level at mid-gap in the material that each member names", "methods_and_checks": [{"for": ["0%: a dangling bond on Si, backed by three N, with GaN"], "about": "Plane-wave PAW DFT, with waves that fade out about a cutoff of 510 eV and end at 561, the one k-point (¼, ¼, ¼) and 0.01 eV of Gaussian smearing. The meta-GGA r²SCAN and the screened hybrid HSE06 each relaxed all the atoms, at a fixed lattice. The learned potential PET-MAD proposed the forms. Each defect is in its lowest held charge, and a group such as OH is whole unless a note says otherwise. A layer's band edges are calculated apart, in the same functional on a k-mesh, and lined up by the potential at its inner atoms. They are the bulk material's, and lack a thin layer's confinement, though a monolayer's are those of the lone sheet. A crystal's have r²SCAN's shift from spin–orbit coupling, which nothing else has, and a glass's lie in the tails of its bands. Against 10 measured activation energies of H₂'s reaction with dangling bonds and of the H's loss, with zero-point terms, HSE06 was 0.35 eV off on average (16% of their size). That missed our marks, but beat predicting no change between like cases. The others' mean misses were: HISS 0.36 eV (17%), r²SCAN 0.39 eV (18%). At the Si and Ge of a channel, its barriers counted from H₂ in the gas were on average 0.33 eV too low (21%), and its energies to free an H atom 0.48 eV too high (18%). Some of the measured barriers count from H₂ dissolved in the oxide, which could move that first error by 0.1 eV (6%) either way. Those are all in Si, SiGe, SiC or SiO₂, and no other material's, passivant's or step's energy was checked. r²SCAN's anharmonic X–H stretches were on average 2.6% from 12 measured ones, some of them on free surfaces. That failed our check, as it did no better between like cases than predicting no change. Against 10 measured levels of dangling bonds at Si and SiC under SiO₂, HSE06 was 0.58 eV off on average (28% of the gap). That failed our check, as it did no better between like cases than predicting no change. On Si its +1/0 levels were on average 0.31 eV too low (28%), and its 0/−1 levels 0.13 eV too high (12%). On SiC those of a C adatom over a second-layer C, which may not be the measured centre, were 2.01 eV too high (62%). On the hollow site, which was tried afterwards, its +1/0 level was 0.43 eV too low (13%), and its 0/−1 level 0.92 eV too high (28%). Against 46 measured levels of main-group defects in bulk crystals, placed in the middle of such stacks' channels, HSE06 gave a value for 43, and was 0.13 eV off on average (7% of the gap). That missed our marks, but beat predicting no change between like cases. Against 24 measured levels of transition metals placed likewise, HSE06 was 0.18 eV off on average (13% of the gap). That passed our check. Against 9 measured levels in insulators, which are less surely assigned, HSE06 gave a value for 7, and was 0.54 eV off on average (8% of the insulator's calculated gap), mostly too low. That missed our marks, but beat predicting no change between like cases. Against 36 measured valence offsets at insulators, HSE06 was 0.73 eV off on average (36% of their size), mostly too low. That missed our marks, but beat predicting no change between like cases. HSE06's isotropic hyperfine couplings were a median of 22% from 9 measured ones. That missed our marks, but beat predicting no change between like cases. For Si₃N₄ on the polar faces of GaN, the HSE06 barrier for holes from amorphous Si₃N₄ into GaN, at its (0001) face, is 0.10 eV (23%) over the median of 4 laboratories' measurements, which span 1.6 eV. For Si₃N₄ on the polar faces of GaN, the HSE06 barrier for holes from GaN into amorphous Si₃N₄, at its (000-1) face, is 0.51 eV (11% of the latter layer's calculated gap) under the median of 2 laboratories' measurements. At the nitride's K centre (a dangling bond on Si with three N behind it), HSE06 had the neutral's spin on that Si, as measured, at 6 of 6 sites, and the measured negative U at 2 of 6 sites (with no value at 1). The mean of its two levels was 1.22 eV too low (27% of the gap). This is no independent check. "}, {"for": ["25%: a dangling bond on Si, backed by three N, with Al₀.₂₅Ga₀.₇₅N"], "about": "Plane-wave PAW DFT, with waves that fade out about a cutoff of 510 eV and end at 561, the one k-point (¼, ¼, ¼) and 0.01 eV of Gaussian smearing. The meta-GGA r²SCAN and the screened hybrid HSE06 each relaxed all the atoms, at a fixed lattice. The learned potential PET-MAD proposed the forms. Each defect is in its lowest held charge, and a group such as OH is whole unless a note says otherwise. A layer's band edges are calculated apart, in the same functional on a k-mesh, and lined up by the potential at its inner atoms. They are the bulk material's, and lack a thin layer's confinement, though a monolayer's are those of the lone sheet. A crystal's have r²SCAN's shift from spin–orbit coupling, which nothing else has, and a glass's lie in the tails of its bands. Against 10 measured activation energies of H₂'s reaction with dangling bonds and of the H's loss, with zero-point terms, HSE06 was 0.35 eV off on average (16% of their size). That missed our marks, but beat predicting no change between like cases. The others' mean misses were: HISS 0.36 eV (17%), r²SCAN 0.39 eV (18%). At the Si and Ge of a channel, its barriers counted from H₂ in the gas were on average 0.33 eV too low (21%), and its energies to free an H atom 0.48 eV too high (18%). Some of the measured barriers count from H₂ dissolved in the oxide, which could move that first error by 0.1 eV (6%) either way. Those are all in Si, SiGe, SiC or SiO₂, and no other material's, passivant's or step's energy was checked. r²SCAN's anharmonic X–H stretches were on average 2.6% from 12 measured ones, some of them on free surfaces. That failed our check, as it did no better between like cases than predicting no change. Against 10 measured levels of dangling bonds at Si and SiC under SiO₂, HSE06 was 0.58 eV off on average (28% of the gap). That failed our check, as it did no better between like cases than predicting no change. On Si its +1/0 levels were on average 0.31 eV too low (28%), and its 0/−1 levels 0.13 eV too high (12%). On SiC those of a C adatom over a second-layer C, which may not be the measured centre, were 2.01 eV too high (62%). On the hollow site, which was tried afterwards, its +1/0 level was 0.43 eV too low (13%), and its 0/−1 level 0.92 eV too high (28%). Against 46 measured levels of main-group defects in bulk crystals, placed in the middle of such stacks' channels, HSE06 gave a value for 43, and was 0.13 eV off on average (7% of the gap). That missed our marks, but beat predicting no change between like cases. Against 24 measured levels of transition metals placed likewise, HSE06 was 0.18 eV off on average (13% of the gap). That passed our check. Against 9 measured levels in insulators, which are less surely assigned, HSE06 gave a value for 7, and was 0.54 eV off on average (8% of the insulator's calculated gap), mostly too low. That missed our marks, but beat predicting no change between like cases. Against 36 measured valence offsets at insulators, HSE06 was 0.73 eV off on average (36% of their size), mostly too low. That missed our marks, but beat predicting no change between like cases. HSE06's isotropic hyperfine couplings were a median of 22% from 9 measured ones. That missed our marks, but beat predicting no change between like cases. For Si₃N₄ on the polar faces of Al₀.₂₅Ga₀.₇₅N, the HSE06 barrier for holes from Al₀.₂₅Ga₀.₇₅N into amorphous Si₃N₄, at its (0001) face, is 0.83 eV (19% of the latter layer's calculated gap) under one laboratory's measurement. For Si₃N₄ on the polar faces of Al₀.₂₅Ga₀.₇₅N, the HSE06 barrier for electrons from Al₀.₂₅Ga₀.₇₅N into amorphous Si₃N₄, at its (0001) face, is 0.70 eV (94%) over one laboratory's measurement. At the nitride's K centre (a dangling bond on Si with three N behind it), HSE06 had the neutral's spin on that Si, as measured, at 6 of 6 sites, and the measured negative U at 2 of 6 sites (with no value at 1). The mean of its two levels was 1.22 eV too low (27% of the gap). This is no independent check. "}], "members": [{"member": "0%: a dangling bond on Si, backed by three N, with GaN", "note": "At mid-gap HSE06 has the charge +1 when bare, and 0 with the passivant.", "HSE06": 0.51, "HISS": 0.53, "r²SCAN": 0.36}, {"member": "25%: a dangling bond on Si, backed by three N, with Al₀.₂₅Ga₀.₇₅N", "note": "At mid-gap HSE06 has the charge +1 when bare, and 0 with the passivant.", "HSE06": 0.51, "HISS": 0.54, "r²SCAN": 0.34}], "agreement": {"margin": 0.05, "all methods": {"on_each_member's_sign": {"agree": 2, "disagree": 0}, "on_each_pair's_order": {"agree": 0, "disagree": 0, "too_close_to_tell": 1}}, "HISS against HSE06": {"on_each_member's_sign": {"agree": 2, "disagree": 0}, "on_each_pair's_order": {"agree": 0, "disagree": 0, "too_close_to_tell": 1}, "mean_difference": 0.025, "mean_absolute_difference_as_percent_of_the_mean_size": 4.9, "mean_absolute_difference_in_changes_between_members_as_percent_of_their_mean_size": null}, "r²SCAN against HSE06": {"on_each_member's_sign": {"agree": 2, "disagree": 0}, "on_each_pair's_order": {"agree": 0, "disagree": 0, "too_close_to_tell": 1}, "mean_difference": -0.16, "mean_absolute_difference_as_percent_of_the_mean_size": 31.4, "mean_absolute_difference_in_changes_between_members_as_percent_of_their_mean_size": null}}}]}